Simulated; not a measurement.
{"formula": "La(OH)3", "space_group": "P6_3/m", "property": "orbital make-up of the electronic states", "method": {"name": "r²SCAN, with Löwdin's projections of the states", "program": "our DFT code", "known_error": "In our tests on 61 crystals, our DFT code and VASP agreed within 0.05 eV on a centre and 1 point on a share nine times in ten, but another choice of orbitals often changes a share by 10 to 60% of itself, and typically moves a centre by 0.1 eV, or by 0.3 for an early metal's d and 0.7 for a metal's p."}, "notes": ["Our DFT code projects the states on free atoms' orbitals, made orthogonal by Löwdin's method, and our own script averages over energy, so counts and shares are approximate.", "A shell's centre is the mean energy of the middle 80% of its filled states, over all its element's atoms, and its marks are the means around their 10% and 90% points. Its count includes its share of the bonds, so a formally empty shell has one too.", "What a shell has below the lowest energy that is counted, as in the 2s bands of N, O and F, is left out, so its count can be short.", "Energies are from the valence-band top, and states are counted down to −12 eV. A shell may have gaps between its marks, so its centre is a mean and needn't be a level. Weight in a distant band can pull a mark far out, and the centre too.", "The shares of the highest filled and the lowest empty state are means over any states that are degenerate with them. Those within 0.3 eV can differ, since a flatter band nearby can outweigh that state.", "The d shell of La is wide enough to take in part of the neighbours' states, so its weight in the filled states can be too high.", "The f shell of La is empty in the free atom, so its count is mixed in from other states, and its weight in the filled states depends much on the projection.", "r²SCAN puts the empty f levels of La too low, so their share of the lowest empty states can be too high.", "The remaining notes are on the crystal's structure and ground state.", "The gap in r²SCAN is typically 20 to 30% too narrow, by our tests."], "caution": "Some of these results are doubtful; see the notes after them.", "values": {"filled_shells": {"La 5d": {"electrons_per_atom": 1.1, "centre_eV": -2.61, "lower_mark_eV": -5.4, "upper_mark_eV": -1.2}, "La 4f": {"electrons_per_atom": 0.2, "centre_eV": -1.68, "lower_mark_eV": -5.0, "upper_mark_eV": -0.6}, "O 2p": {"electrons_per_atom": 4.9, "centre_eV": -2.27, "lower_mark_eV": -5.3, "upper_mark_eV": -0.7}, "H 1s": {"electrons_per_atom": 0.3, "centre_eV": -5.07, "lower_mark_eV": -5.5, "upper_mark_eV": -4.3}}, "shares_within_0.3_eV_of_the_valence_band_top_percent": {"O 2p": 96, "La 4f": 1, "the rest": 3}, "shares_within_0.3_eV_of_the_conduction_band_bottom_percent": {"H 1s": 35, "O 2p": 13, "La 4f": 3, "La 5d": 1, "the rest": 49}, "shares_of_the_highest_filled_state_percent": {"O 2p": 97, "the rest": 2}, "shares_of_the_lowest_empty_state_percent": {"H 1s": 33, "O 2p": 10, "La 4f": 2, "the rest": 54}}, "structure": {"cell": {"a": 6.552, "c": 3.841}, "sites": [["La", "2c", "1/3", "2/3", 0.25], ["O", "6h", 0.3913, 0.082, 0.25], ["H", "6h", 0.2762, 0.1324, 0.25]], "relaxed_in": "r²SCAN", "starting_structure": "a calculated one from the Materials Project"}, "ground_state": {"method": "r²SCAN", "program": "our DFT code", "energy_above_hull_meV_per_atom": 0, "magnetic_order": "none"}, "notes_on_the_results": {"notes": ["The rest of the states lies in shells that aren't named, such as most elements' outer s, or in no orbital, as between the atoms. At the conduction-band bottom it is so large that the named shells are a poor description. Most metals' empty p shells aren't projected on, so their neighbours' counts and shares take in part of that weight."]}, "run_times": {"this_property": ["Our DFT code, r²SCAN single point with density of states (14 atoms, 175 k-points, 1,500-point k-mesh for the density of states): 8 s on 16 vCPUs (AMD EPYC)."]}}